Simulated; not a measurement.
{"property": "capture of carriers at a defect's level", "host": "hafnon, HfSiO₄", "formula": "HfSiO4", "space_group": "I4_1/amd", "defect": "N on a site of O", "symbol": "N_O", "level": "(+4/+3)", "series": ["Capture at the levels of N_O in hafnon, HfSiO₄", "Capture at the (+4/+3) level of N_O in hafnon, HfSiO₄, alone and with a neighbouring defect", "Capture at the (+4/+3) level of defects on a site of O in hafnon, HfSiO₄", "Capture at the (+4/+3) level of N on an anion's site, in several hosts"], "method": "Every value is calculated by DFT, and not measured, in our plane-wave PAW DFT code. Each is under its method's name: the screened hybrid HSE06; DD-r²SCAN, which is r²SCAN with a share of 1/ε∞ = 0.269 of unscreened exact exchange; the middle-range hybrid HISS; or plain r²SCAN, whose gap is too narrow. The cell has 180 sites, on r²SCAN's lattice, with one mean-value k-point and smooth cutoffs centred on 510 eV (HSE06 and HISS) and 540 eV (DD-r²SCAN and r²SCAN). Each charge's start came from a search of many sites, shapes and spins in r²SCAN and HSE06, on an earlier build. HSE06 relaxed those starts. To find two states that a downhill path joins, one charge's structure is then given the other charge and relaxed. Each method relaxed both states at those spins, and followed each along the line through the minima, with closed shells kept unpolarised. Lower electronic states were searched for at both minima's structures, and not at the other points. The points take a looser SCF tolerance than the default, which moved a test's energy by under 0.2 meV. Where the carrier leaves its orbital on the defect, the difference of the two curves is extended as a straight line. Levels have Kumagai and Oba's correction (Phys. Rev. B 89, 195205), and count from that method's own band edges. The ions beyond the cell are added, as a second vibration that a point charge displaces, to the relaxation energies, Huang–Rhys factors, light, barriers and cross-sections. Cross-sections follow Alkauskas, Yan and Van de Walle (Phys. Rev. B 90, 075202), on each method's anharmonic curves. All take HSE06's electron–phonon coupling with the bands within 26 meV of the edge, uncorrected for the cell's charge, and a point charge's Sommerfeld factor at HSE06's harmonic mean mass. That analysis is by our own code. There is no spin–orbit coupling, dispersion term, vibrational entropy or narrowing of the gap by vibrations.", "lab_check": {"result": "This kind missed most of the marks that were set before it was compared with measurements. Only its levels passed. The figures are HSE06's, mostly for Si, Ge and GaN, and no gate oxide or silicon nitride was checked.", "levels": "Passed in HSE06 and DD-r²SCAN, and missed in the other two. 55 of 57 were found, and missed by 0.13 eV on average (10% of the gap), and by up to 0.67. DD-r²SCAN's missed by 0.13, HISS's by 0.18 and r²SCAN's by 0.28. Differences within a host missed by 0.14 eV, which is 90% of their mean size, though those over 0.2 eV had the right sign in 93% of pairs. The only three in oxides (Ga₂O₃ and ZnO) were all about 0.4 eV too shallow (34 to 71% of their depth). HSE06's gaps of GaN and AlN are 8% too narrow, and the other hybrids' 5 to 16% too wide. Oxides' gaps may be further off.", "relaxation_energies": "Missed. 20 were too large by 0.17 eV on average (53% of the measured mean), as an offset and not a factor, and the other hybrids' were larger still. In GaN about 0.07 eV of that comes from how the measured ones are defined. Changes within a host were good to 28%, and those over 0.1 eV had the right sign in 96% of pairs. Ten phonon energies were 37% too low, largely as they leave out the ions beyond the cell.", "light": "Missed. All 16 energies were too low, by 0.45 eV on average (17%; DD-r²SCAN's missed by 12% and HISS's by 11%) and by up to 1.3 in ZnO, though changes over 0.2 eV within a host all had the right sign. Ten widths in GaN were within 11% on average, but their order was unreliable.", "cross_sections": "Missed badly. 30 of 44 got a value. The 16 that release under three times their relaxation energy were off by a median factor of 10, and by up to 10⁵. The other 14 were off by a median factor of about 6,000, and by up to 10¹⁰ or more, nearly all too low, as were all 7 at attractive centres.", "barriers": "Missed. The cross-sections' own had a value for only 11, which missed by 0.02 eV on average, or as much as their size. Of the 16 classical barriers on the curves, 8 were under 0.1 eV, and the rest were 0.12 to 2.3 eV. So a high barrier or a small cross-section here doesn't show that the real capture is slow."}, "known_error": "A random sample, of 69 levels of 25 defects, was repeated in HSE06 in a cell about twice as large, at one k-point. In gaps over 2 eV the levels moved by 0.3% of the gap on average, the relaxation energies by 1.5% of their mean and the barriers by 5% of theirs. In narrower gaps those were 1.3%, 7% and 27%, the last mostly in a few cases. Cross-sections typically moved under twofold, but at worst by over 10⁵ (in Ge). By the later, fuller set of those repeats, about one in nine distances between the minima, and one in seven Huang–Rhys factors, moved by 10% or more. Searching 26 crossings in all coordinates changed their barriers by about 20% of their mean, and lowered 5 by over 0.1 eV. In a small cell, VASP's HSE06 repeated 172 sums of the two relaxation energies to 0.3% of their mean in the wider gaps, and to 0.5% in the narrower. In one more it ended in another electronic state, and was 55% higher. A barrier that rests on an extended curve is rough. Searching 61 defects again, with three times the random moves, found a lower state at 7 of their 183 stable charges (4%).", "definitions": "Q is the mass-weighted distance along the straight line from the higher charge's minimum (x = 0) to the lower's (x = 1). A charge's relaxation energy is its energy at the other's structure above its own minimum. Its phonon energy is from the cell's curvature along Q about that minimum, and its Huang–Rhys factor counts the phonons in its relaxation. A barrier on the curves is the least classical energy at which the two states meet, with the carrier at its band's edge. Tunnelling or a crossing off the line can make a real activation energy far lower, and a repulsive centre's field adds to it. Marcus's is (released − λ)²/4λ, for the mean relaxation energy λ, where the two are within twofold. A capture is inverted if it releases more than the final charge's relaxation energy. Light's energies are vertical ones, between the level and that band's edge. They're given where they lie in the gap and both charges keep the carrier on the defect, and don't show that it glows. A width is at half height, for a Gaussian. It takes one vibration along the line for all those in the cell, and so is narrower than they would give wherever soft and stiff ones both take part. A cross-section is for direct capture by many phonons alone, into one final structure, and is the coefficient over √(3kT/m), with the density-of-states mass. It leaves out capture through excited or hydrogen-like states, other vibrations, Auger capture and light, so a real one can be far larger. The carrier is taken to be in its band, though many oxides trap holes by themselves. A host's atom between the sites, with an empty site beside it, has sometimes just swung aside by about 1 Å, with its bonds whole. A small v is a vacancy.", "notes_with_values_in_HSE06_unless_they_name_another_method": ["Some of these results are doubtful; see the notes after them."], "band_gap_eV": {"HSE06": 7.24, "DD-r²SCAN": 8.59, "HISS": 8.21, "r²SCAN": 5.99}, "level_above_valence_band_eV": {"HSE06": 2.87, "DD-r²SCAN": 3.44, "HISS": 3.41, "r²SCAN": 1.97}, "distance_between_the_minima_u½Å": {"HSE06": 10.05, "DD-r²SCAN": 10.22, "HISS": 10.21, "r²SCAN": 10.04}, "longest_move_of_an_atom_Å": {"HSE06": 1.21, "DD-r²SCAN": 1.24, "HISS": 1.23, "r²SCAN": 1.23}, "part_of_each_relaxation_energy_from_ions_beyond_the_cell_eV": 0.31, "states": [{"charge": 4, "net_spin_μB": 1, "structure_in_HSE06": "One Si lies between the sites, with 4 O at 1.59 to 1.68 Å. One N lies between the sites, with 1 O at 1.15 Å. A 4-fold site of Si is empty, 1.82 Å from the Si and 1.21 Å from the N. A 3-fold site of O is empty, 3.01 Å from the Si and 1.26 Å from the N. The two empty sites are 1.62 Å apart. Those two atoms are 3.03 Å apart.", "relaxation_is_a_rough_one_from_an_extended_curve_in": "HSE06, DD-r²SCAN, HISS and r²SCAN", "relaxation_energy_eV": {"HSE06": 4.09, "DD-r²SCAN": 4.4, "HISS": 4.59, "r²SCAN": 3.63}, "phonon_energy_meV": {"HSE06": 61, "DD-r²SCAN": 63, "HISS": 63, "r²SCAN": 61}, "Huang_Rhys_factor": {"HSE06": 65.0, "DD-r²SCAN": 68.0, "HISS": 72.0, "r²SCAN": 57.0}}, {"charge": 3, "net_spin_μB": 2, "structure_in_HSE06": "One N lies 0.78 Å from a 3-fold site of O, with 1 O at 1.28 Å and 2 Hf at 2.50 to 2.86 Å. Of the host's other atoms, these have drawn together: Si–O from 3.30 to 1.68 Å. Of the host's other atoms, these have drawn apart: O–Hf from 2.26 to 3.34 Å.", "relaxation_energy_eV": {"HSE06": 0.52, "DD-r²SCAN": 0.56, "HISS": 0.57, "r²SCAN": 0.47}, "phonon_energy_meV": {"HSE06": 53, "DD-r²SCAN": 55, "HISS": 55, "r²SCAN": 53}, "Huang_Rhys_factor": {"HSE06": 7.3, "DD-r²SCAN": 7.9, "HISS": 8.0, "r²SCAN": 6.3}}], "electron_capture": {"reaction": "N_O(+4) + e⁻ → N_O(+3)", "centre": "attractive", "energy_released_eV": {"HSE06": 4.37, "DD-r²SCAN": 5.14, "HISS": 4.8, "r²SCAN": 4.02}, "barrier_on_the_curves_eV": {"HSE06": "over 2.5", "DD-r²SCAN": "over 2.5", "HISS": "over 2.5", "r²SCAN": "over 2.5"}, "emitted_light_eV": {"HSE06": 3.85, "DD-r²SCAN": 4.58, "HISS": 4.23, "r²SCAN": 3.55}, "its_width_at_0_K_eV": {"HSE06": 0.42, "DD-r²SCAN": 0.42, "HISS": 0.42, "r²SCAN": 0.42}, "doubts_on_the_cross_section": "In HSE06 the capture releases over three times its relaxation energy, where one vibration gives far too little, and other routes usually take over. An attractive centre often captures much faster through its hydrogen-like states.", "direct_multiphonon_cross_section_at_300_K_cm²": {"HSE06": "under 1e-24", "DD-r²SCAN": "under 1e-24", "HISS": "under 1e-24", "r²SCAN": "under 1e-24"}, "in_HSE06": {"coupling_eV_per_u½Å": 0.021, "coupling_taken_at": "N_O(+4)", "Sommerfeld_factor_at_300_K": 91.0}}, "hole_capture": {"reaction": "N_O(+3) + h⁺ → N_O(+4)", "centre": "repulsive", "energy_released_eV": {"HSE06": 2.87, "DD-r²SCAN": 3.44, "HISS": 3.41, "r²SCAN": 1.97}, "barrier_rests_on_an_extended_curve_in": "DD-r²SCAN and r²SCAN", "absorbed_light_that_frees_the_carrier_eV": {"HSE06": 3.39, "DD-r²SCAN": 4.01, "HISS": 3.97, "r²SCAN": 2.44}, "doubts_on_the_cross_section": "A point charge overstates the repulsion of so heavy or weakly screened a carrier.", "direct_multiphonon_cross_section_at_300_K_cm²": {"HSE06": "under 1e-24", "DD-r²SCAN": "under 1e-24", "HISS": "under 1e-24", "r²SCAN": "under 1e-24"}, "in_HSE06": {"coupling_eV_per_u½Å": 0.009, "coupling_taken_at": "N_O(+4)", "Sommerfeld_factor_at_300_K": 4.1e-10}}, "agreement_between_methods": {"the_level_lies": {"in the gap's lower half": "HSE06, DD-r²SCAN, HISS and r²SCAN"}, "the_lower_barrier_on_the_curves_is": {"the hole's": "HSE06, DD-r²SCAN, HISS and r²SCAN"}, "the_electron's_capture_is": {"inverted": "HSE06, DD-r²SCAN, HISS and r²SCAN"}, "the_hole's_capture_is": {"not inverted": "HSE06, DD-r²SCAN, HISS and r²SCAN"}, "range_of_λ_among_the_hybrids_as_percent_of_its_mean": 11}, "atoms_in_HSE06": {"orbital_that_takes_the_carrier": "By Löwdin's projections at x = 0.5 and one k-point, which can make like atoms differ, it has 54% on N1 (mostly p), 28% on O1 (mostly p) and 6% on O7 (mostly p), and 0% on the half of the atoms that is furthest from the defect.", "bonds_and_near_distances_that_change_most_Å_from_+4_to_+3": ["Si1–O4 1.678 → 3.144", "Si1–O11 3.041 → 1.676", "Si1–O1 3.084 → 1.775", "O11–Hf3 2.347 → 3.343", "Si1–O5 1.681 → 2.582", "Hf1–N1 2.999 → 2.501"], "columns": "atom | place at x = 0, in Å from the defect's middle | move to x = 1, in Å | moments at x = 0 and 1, in μB | Bader charges likewise", "nearest_atoms": ["Si1 | -1.17 -1.49 -0.30 | 1.05 0.44 -0.41 | 0.00 0.05 | 3.29 3.28", "N1 | 0.90 0.71 -0.18 | -0.16 0.24 0.47 | 0.63 1.32 | 0.50 0.01", "O1 | 1.31 0.15 -1.09 | -0.19 0.06 0.41 | 0.26 0.36 | -0.60 -0.91", "O2 | -1.16 -0.41 -1.46 | -0.04 0.27 0.05 | 0.01 0.01 | -1.55 -1.54", "O3 | -0.06 -1.42 0.84 | 0.08 -0.11 -0.06 | 0.00 0.02 | -1.55 -1.56", "O4 | -2.76 -1.44 0.23 | -0.37 0.00 -0.11 | 0.00 0.00 | -1.65 -1.54", "O5 | -1.07 -3.09 -0.80 | 0.01 -0.37 0.11 | 0.00 0.00 | -1.65 -1.55", "Hf1 | 0.13 3.26 1.19 | 0.02 -0.04 -0.02 | 0.01 0.03 | 2.83 2.83", "O6 | 0.14 1.84 2.96 | -0.01 -0.01 0.02 | 0.00 0.00 | -1.54 -1.54", "O7 | 1.32 2.99 -0.70 | 0.04 0.17 -0.04 | 0.00 0.05 | -1.49 -1.52", "Hf2 | 0.15 -0.30 2.83 | -0.01 -0.01 -0.04 | 0.00 0.03 | 2.86 2.86", "O8 | 3.51 0.98 0.11 | -0.02 0.01 0.01 | 0.01 0.01 | -1.53 -1.53", "O9 | -1.87 -0.04 2.27 | -0.01 -0.13 -0.04 | 0.00 0.00 | -1.55 -1.54", "O10 | 2.15 -0.21 2.21 | 0.02 -0.01 0.03 | 0.01 0.03 | -1.53 -1.53", "O11 | 0.30 -2.21 -2.85 | 0.08 0.32 0.79 | 0.00 0.00 | -1.54 -1.66", "Hf3 | 0.14 -3.51 -4.80 | 0.00 -0.09 -0.13 | 0.00 0.00 | 2.86 2.85"]}, "curves_in_HSE06": {"columns": "x | Q in u½Å | the cell's energy in eV above its own minimum, of N_O(+4) | of N_O(+3). Brackets mark a point that the curve leaves out, as one charge's electrons are changing their state there or before it, and a dash one that wasn't obtained.", "points": ["-0.21 | -2.11 | 2.647 | 3.409", "-0.16 | -1.63 | 1.437 | 2.088", "-0.11 | -1.14 | 0.628 | 1.156", "-0.07 | -0.69 | 0.210 | 0.619", "0.00 | 0.00 | 0.000 | 0.216", "0.10 | 1.01 | 0.329 | 0.239", "0.20 | 2.01 | 1.096 | 0.669", "0.30 | 3.02 | 2.030 | 1.232", "0.40 | 4.02 | 2.911 | 1.710", "0.50 | 5.03 | 3.570 | 1.938", "0.60 | 6.03 | 3.918 | 1.835", "0.70 | 7.04 | 3.965 | 1.426", "0.80 | 8.04 | 3.816 | 0.832", "0.90 | 9.05 | 3.661 | 0.263", "1.00 | 10.05 | (3.689) | 0.000", "1.08 | 10.83 | (3.982) | 0.224", "1.12 | 11.30 | – | 0.625", "1.18 | 11.85 | – | 1.428", "1.23 | 12.39 | – | 2.629"]}, "host_crystal": {"primitive_cell_Å": ["3.2906 3.2906 2.9854", "-3.2906 -3.2906 2.9854", "3.2906 -3.2906 -2.9854"], "supercell_matrix": [[3, 1, 1], [-1, 0, 2], [-2, -3, -2]], "nearest_image_Å": 13.7, "means_over_directions_in_r²SCAN": {"optical_permittivity": 3.72, "static_permittivity": 11.6, "mean_longitudinal_optical_phonon_meV": 95}, "masses_of_one_band_and_valley_in_HSE06": {"electron": {"density_of_states": 6.1, "harmonic_mean": 2.6}, "hole": {"density_of_states": 3.6, "harmonic_mean": 2.3}}}, "notes_on_the_results": {"notes_with_values_in_HSE06_unless_they_name_another_method": ["In N_O(+4), N has left its site.", "The search for starts, in HSE06 or r²SCAN, met a state well under its own lowest N_O(+4), at this charge or another, in which the host had rearranged further or another defect had formed. That state wasn't taken as a start.", "N_O(+3) is never the lowest charge (a negative U), by at least 1.36 eV: +4 and 0 are equal at 1.51 eV from the valence band's edge.", "The search for starts, in HSE06 or r²SCAN, met a state well under its own lowest N_O(+3), at this charge or another, in which the host had rearranged further or another defect had formed. That state wasn't taken as a start.", "In the search for starts N_O(+3) had another spin within 0.1 eV, so its spin is undecided.", "In HSE06, DD-r²SCAN, HISS and r²SCAN the bound on the electron's barrier holds only on this straight line. Two parabolas with the mean relaxation energy would cross at under half that height, so a bent path may be far lower.", "In HSE06, DD-r²SCAN, HISS and r²SCAN a curve has a hump between the minima, so the straight line is a poor path, and its barriers, phonon energies and cross-sections may be far off."]}, "run_times": ["HSE06 relaxation and search for lower electronic states in our DFT code, 3 runs (180 atoms): 31 to 66 s each on one H100.", "HSE06 in our DFT code: both charges' relaxations, the points of both curves, and the searches for lower electronic states (180 atoms): 420 s on one H100.", "HSE06 relaxation of the perfect supercell, and band edges in the primitive cell, in our DFT code (180 atoms): 23 s on one H200.", "HSE06 electron–phonon couplings with the band edges in our DFT code (180 atoms): 180 s on one H100.", "DD-r²SCAN in our DFT code: both charges' relaxations, the points of both curves, and the searches for lower electronic states (180 atoms): 566 s on one H100.", "DD-r²SCAN relaxation of the perfect supercell, and band edges in the primitive cell, in our DFT code (180 atoms): 21 s on one H200.", "HISS in our DFT code: both charges' relaxations, the points of both curves, and the searches for lower electronic states (180 atoms): 530 s on one H100.", "HISS relaxation of the perfect supercell, and band edges in the primitive cell, in our DFT code (180 atoms): 57 s on one H200.", "r²SCAN in our DFT code: both charges' relaxations, the points of both curves, and the searches for lower electronic states (180 atoms): 2,303 s on 32 vCPUs (AMD EPYC 9755).", "r²SCAN relaxation of the perfect supercell, and band edges in the primitive cell, in our DFT code (180 atoms): 29 s on 32 vCPUs (AMD EPYC)."]}